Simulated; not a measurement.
{"film": "amorphous Ga–Zn oxide (Ga:Zn = 1:2)", "defect": "one H in an oxygen vacancy", "method": "Plane-wave PAW DFT in VASP 6.6.1, with the potentials In_d, Ga_d_GW, Zn, O and H, at 450 eV, in a periodic amorphous cell of about 72 metal atoms, made self-consistent at the one k-point (¼, ¼, ¼). Each run begins with a rough one in PBEsol, which in a charged cell gives a BRMIX warning, as it starts from neutral atoms. Every run is a single point at a structure that r²SCAN relaxed in our DFT code, in a cell that a learned potential had quenched. A defect's structure is a minimum from a search about one site. It needn't be the lowest there, nor its charge the stable one. The cell has one defect for about 100 O, and a uniform background cancels any charge. Its O are matched to the perfect film's by the least movement, which also names any vacant site, and a distance from the defect is from the nearest of that site and its H. r²SCAN and LAK are meta-GGAs, and HSE06 is a screened hybrid. A quadrupole coupling, as NMR sees it, is C_Q = eQV_zz/h, where V_zz is the largest principal value in size of the electric field gradient at the nucleus, with the atoms at rest and no spin. η is that tensor's asymmetry, from 0 to 1, and near 1 the sign of C_Q means little. Q is 2.85783 for ²H, −25.58 for ¹⁷O, 772 for ¹¹⁵In, 107 for ⁷¹Ga and 122 for ⁶⁷Zn, in mb (Pyykkö, Mol. Phys. 116, 1328, 2018), the last good to 8%. The cores are frozen, so their polarisation is left out. The atoms described are any H, any hydroxyl's O, the nearest metal to any H on metal and, where electrons are trapped, the nearby metal or pair of metals whose spheres gain most s electrons in r²SCAN. Beside an H, those must also match the metals that hold the electrons in our DFT code. If that leaves no O or no metal, the most changed one is added, which is that within 4 Å whose 1s level the defect moves most, up or down. In, Ga and Zn count as bonded to O within 2.65, 2.35 and 2.5 Å, and to H within 2.45, 2.2 and 2.25, and H to O within 1.3.", "film's_making": "The film is modelled by 7 cubic, periodic and stoichiometric cells of 156 atoms, with no surface and no hydrogen of their own. A learned potential cooled each from a melt, at 30 K/ps from 1,900 to 700 K, at no pressure. Most compositions were cooled more slowly, but those like this one then tend to crystallise. 1 more of this film's cells was dropped for beginning to crystallise. r²SCAN relaxed the cells to zero pressure, though a cube keeps a shear stress of about 1 GPa, and aged them: it put a vacancy (neutral, and +2) or a proton at each O, or a hydride beside each metal atom, relaxed, undid that and relaxed again, and kept any form that was over 0.04 eV lower with no O–O or metal–metal bond. A wider search can still find lower ones. A sputtered or ALD film isn't made so, and its structure may differ.", "known_errors": "Against PySCF's r²SCAN with all electrons in 11 small molecules, the gradients at In, Ga and Zn were on average 10 to 12% too small with the usual potentials, and 2 to 4% with semicore ones, which free the next s and p shells. With either they were about 4% too small at O, and 3% too large at H. In four cells of amorphous InGaZnO₄, semicore potentials raised In's by 10%, Ga's by 9% and Zn's by 4%. No value here is corrected for that. In five defects' cells with the usual potentials, a cutoff of 600 eV or four k-points moved an element's in r²SCAN by under 1% on average. No larger cell was tried, and no second code has repeated a film.", "lab_check": "Against seven measured couplings of Zn, Ga and O in crystalline oxides and hydroxides, r²SCAN's median miss was 20%, which misses our bar of 15%, LAK's 20% and HSE06's 18%. r²SCAN's were 20 to 26% too small at three Ga, 43% at the one Zn, and up to 17% too large at three O. With semicore potentials, which we tried afterwards, its median miss was 18%. We found none at In or H, or in a film.", "series": "Quadrupole couplings: single H atoms in oxygen vacancies in amorphous Ga–Zn oxide (Ga:Zn = 1:2)", "cell": {"name": "cell 6, site 147", "atoms_with_no_defect": "Ga24 Zn48 O84", "side_Å": 12.54, "film's_density_g/cm³": 5.14}, "charge": "+1", "hydrogen_is": "H on metal", "metals_about_the_vacant_site_in_the_perfect_film": "GaZn2", "atoms_within_4_Å_of_the_defect_or_described_below,_by_their_numbers_in_this_cell,_xyz_in_Å": "the vacant site: 0.05 0.23 -0.20; H 155: 0.00 0.00 0.00; Ga 21: 0.65 -1.26 -0.87; Zn 32: -0.27 0.68 1.60; O 92: 2.19 -1.47 0.12; O 135: -2.00 1.51 1.17; O 142: -0.61 -2.56 -1.25; O 125: 1.07 -1.00 -2.67; O 152: -2.77 -0.83 -0.69; O 94: 2.68 1.76 0.03; O 110: -0.28 -0.44 3.17; Ga 16: -2.26 -2.32 0.25; Zn 35: -3.13 1.00 -0.37; Zn 57: -0.47 2.84 -2.14; O 114: 0.29 2.47 2.22; Ga 4: 3.27 0.08 0.62; Zn 55: 1.56 3.10 0.85; O 84: -2.30 2.15 -1.77; O 128: -0.08 3.66 -0.13; O 108: -0.95 -3.21 1.27; Zn 48: 1.26 0.79 -3.55; Ga 7: -1.33 3.28 1.23; O 102: 1.48 2.64 -2.61; Zn 26: -0.58 -1.94 -3.18; O 96: 2.89 0.15 2.39; O 136: -2.79 -1.57 2.02; Zn 61: -1.13 -2.27 2.95; Ga 5: 3.04 2.28 -1.70; Zn 44: 1.72 -0.95 3.39; Zn 34: -3.26 0.30 2.18", "nuclei": [{"nucleus": "²H of atom 155", "is": "an H on metal", "neighbours_(and_how_many_O_each_metal_has)": "Ga at 1.66 Å (3 O), Zn at 1.76 Å (3 O); nearest O at 2.64 and 2.77 Å", "C_Q_MHz": {"r²SCAN": 0.08, "LAK": 0.083, "HSE06": 0.083}, "η": {"r²SCAN": 0.12, "LAK": 0.11, "HSE06": 0.12}}, {"nucleus": "¹⁷O of atom 135", "is": "the most changed O within 4 Å", "neighbours_(and_how_many_O_each_metal_has)": "Ga at 1.89 Å (5 O), Zn at 1.96 Å (3 O), Zn at 1.97 Å (4 O), Zn at 2.02 Å (4 O)", "from_the_defect_Å": 2.76, "in_the_perfect_film": "Ga at 1.86 Å (5 O), Zn at 1.95 Å (4 O), Zn at 1.97 Å (4 O), Zn at 2.05 Å (4 O)", "moved_from_there_Å": 0.09, "in_the_perfect_film_in_r²SCAN": {"C_Q_MHz": -3.14, "η": 0.32}, "C_Q_MHz": {"r²SCAN": 3.01, "LAK": 2.86, "HSE06": 3.14}, "η": {"r²SCAN": 0.83, "LAK": 0.84, "HSE06": 0.85}}, {"nucleus": "⁷¹Ga of atom 21", "is": "the nearest metal to an H on metal", "neighbours": "O at 1.84, 1.86 and 1.87 Å; H at 1.66 Å; nearest metal Zn at 2.71 Å", "from_the_defect_Å": 1.66, "in_the_perfect_film": "O at 1.81, 1.84, 1.87 and 1.88 Å; nearest metal Zn at 2.68 Å", "moved_from_there_Å": 0.08, "in_the_perfect_film_in_r²SCAN": {"C_Q_MHz": 15.0, "η": 0.88}, "C_Q_MHz": {"r²SCAN": -16.5, "LAK": -16.4, "HSE06": -17.2}, "η": {"r²SCAN": 0.83, "LAK": 0.82, "HSE06": 0.82}}], "other_atoms_within_4_Å": {"columns": "the atom (and its neighbours), its distance from the defect in Å, C_Q in MHz in the perfect film in r²SCAN, the same here in r²SCAN, LAK and HSE06, and η here in r²SCAN", "rows": ["Zn 32 (3 O and 1 H, was 4 O) 1.76 20.0 15.8 16.1 16.1 0.86", "O 92 (Ga3) 2.64 5.81 5.95 5.62 6.14 0.23", "O 142 (Ga2Zn2) 2.92 -4.66 -5.08 -4.88 -5.22 0.66", "O 125 (GaZn3) 2.95 2.14 2.53 2.48 2.54 0.80", "O 152 (GaZn2) 2.97 4.53 -5.22 -5.00 -5.40 0.79", "O 94 (Ga2Zn) 3.05 5.78 5.48 5.06 5.68 0.62", "O 110 (GaZn3) 3.21 3.10 2.75 2.69 2.80 0.95", "Ga 16 (5 O) 3.25 28.4 -26.6 -26.9 -27.7 0.94", "Zn 35 (4 O) 3.28 15.9 17.5 17.9 18.0 0.75", "Zn 57 (5 O) 3.29 -22.5 -18.1 -18.6 -18.7 0.58", "O 114 (GaZn3) 3.30 1.37 -1.63 -1.52 -1.68 0.83", "Ga 4 (4 O) 3.32 21.6 -20.4 -20.5 -21.4 0.89", "Zn 55 (4 O) 3.40 -13.0 13.2 13.5 13.3 0.64", "O 84 (GaZn3) 3.42 -2.82 3.67 3.50 3.79 0.35", "O 128 (GaZn3) 3.43 -2.31 -2.14 -2.00 -2.29 0.15", "O 108 (Ga2Zn) 3.58 4.87 4.79 4.41 5.02 0.80", "Zn 48 (5 O) 3.61 11.1 10.5 10.8 10.8 0.33", "Ga 7 (5 O) 3.63 -8.2 -11.2 -11.2 -11.6 0.84", "O 102 (GaZn3) 3.69 2.19 2.25 2.13 2.35 0.81", "Zn 26 (4 O) 3.75 30.5 30.1 30.5 30.3 0.44", "O 96 (GaZn2) 3.76 4.71 4.93 4.53 5.14 0.89", "O 136 (GaZn3) 3.79 -1.95 -2.31 -2.22 -2.40 0.35", "Zn 61 (4 O) 3.89 22.0 21.9 22.4 22.1 0.34", "Ga 5 (4 O) 3.92 10.6 -10.8 -10.8 -11.4 0.76", "Zn 44 (4 O) 3.92 19.8 20.5 20.8 21.4 0.63", "Zn 34 (4 O) 3.93 18.6 19.7 20.1 20.0 0.13"]}, "run_times": ["r²SCAN ground state, with core levels and field gradients, in VASP, 2 runs (156 atoms): 522 to 607 s each on 16 vCPUs (AMD EPYC).", "LAK ground state, with core levels and field gradients, in VASP (156 atoms): 636 s on 16 vCPUs (AMD EPYC).", "HSE06 ground state, with core levels and field gradients, in VASP (156 atoms): 2,660 s on 16 vCPUs (Intel Xeon)."]}